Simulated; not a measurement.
{"formula": "Cs2TlScF6", "space_group": "Fm-3m", "property": "relaxed structure and formation energy", "method": {"name": "r²SCAN", "program": "our DFT code", "known_error": "On oxides and halides in our tests, it missed measured formation enthalpies by 0.07 eV per atom and volumes by 1% on average. Its competing phases and elements may have used any of our builds. Put on one zero, their energies agreed within 0.13 meV per atom in nine of ten, but about one magnetic run in fifty ended in another state."}, "notes": ["A learned potential took the relaxation's first steps, and DFT finished it. No distortion of lower symmetry was looked for, except any that an order of spins or orbitals brings, so the crystal may be unstable against one.", "The values with spin–orbit coupling rest on a further run, with no atom moved. All the others leave it out. In our tests on six compounds, our DFT code and VASP differed by 0.01 eV per atom on average in the coupling's effect on the formation energy.", "The hull is built from a list of measured and predicted phases of these elements, in the same method. Most of those were relaxed by a learned potential and then loosely by DFT, which in a few left the potential's cell as it was.", "In our tests the cohesive energies of 22 transition metals missed by 0.4 eV per atom on average, and a compound carries its elements' errors in proportion.", "Without spin–orbit coupling, which lowers free atoms of Tl, Pb, Bi and Po, the cohesive energy is too high.", "The formation energy is relative to bcc Cs, hcp Tl, hcp Sc (ferromagnetic in r²SCAN, unlike the real metal; the moments lower that metal by about 40 meV per Sc atom) and F₂ molecules.", "Our list of phases has no other structure of this formula, so none was compared.", "The relaxed crystal is itself among the listed phases, one from the Materials Project.", "The gap of a halide in r²SCAN is typically 25 to 35% too narrow, by our tests.", "With spin–orbit coupling a gap in r²SCAN is usually too narrow, so it needn't be nearer the real one than the gap without."], "structure": {"cell": {"a": 9.37}, "sites": [["Cs", "8c", 0.25, 0.25, 0.25], ["Tl", "4a", 0, 0, 0], ["Sc", "4b", 0.5, 0.5, 0.5], ["F", "24e", 0.2846, 0, 0]], "relaxed_in": "r²SCAN", "before_relaxation": {"source": "a calculated one from the Materials Project", "space_group": "Fm-3m", "cell": {"a": 9.538}, "sites": [["Cs", "8c", 0.25, 0.25, 0.25], ["Tl", "4a", 0, 0, 0], ["Sc", "4b", 0.5, 0.5, 0.5], ["F", "24e", 0.2857, 0, 0]]}}, "values": {"formation_energy_eV_per_atom": -3.342, "energy_above_hull_meV_per_atom": 0, "cohesive_energy_eV_per_atom": 4.62, "band_gap_eV": 5.57, "gap_is_direct": false, "least_direct_gap_eV": 5.8, "density_g_per_cm3": 5.08, "volume_Å3_per_atom": 20.57, "magnetic_order": "none", "formation_energy_with_spin_orbit_eV_per_atom": -3.323, "band_gap_with_spin_orbit_eV": 5.19, "least_direct_gap_with_spin_orbit_eV": 5.21, "dimensions_of_bonding": 3, "is_polar": false, "nearest_neighbours_Å": {"Sc–F": 2.02, "Tl–F": 2.67, "Cs–F": 3.33}, "neighbours": {"Cs": "12 F at 3.33 Å [CsF₁₂ cuboctahedron]", "Tl": "6 F at 2.67 Å [TlF₆ octahedron]", "Sc": "6 F at 2.02 Å [ScF₆ octahedron]", "F": "1 Sc at 2.02 Å, 1 Tl at 2.67 Å (Sc–F–Tl 180°) and 4 Cs at 3.33 Å"}, "lowest_mixture_of_other_formulas": [{"formula": "Cs2ScF5", "space_group": "Pnma", "share_of_atoms": 0.8, "formation_energy_eV_per_atom": -3.702, "structure_is_by_analogy": true}, {"formula": "TlF", "space_group": "Pbcm", "share_of_atoms": 0.2, "formation_energy_eV_per_atom": -1.882, "structure_is_from": "the Materials Project"}], "energy_above_that_mixture_meV_per_atom": -5}, "notes_on_the_results": {"notes": ["Through its 6 F, Tl shares corners with 6 Sc. Through its 6 F, Sc shares corners with 6 Tl. That count leaves out Cs.", "No moments survive from a start with parallel spins.", "The band gap is indirect, from L to a point near k = (0.49, 0, 0). The least direct gap lies at L. Here k is in the reciprocal axes of the conventional cell."]}, "run_times": {"relaxation_and_ground_state": ["Our DFT code, r²SCAN single point, 3 runs (10 atoms): from 5 s (3×3×3 k-mesh) to 9 s (6×6×6 k-mesh) on 4 vCPUs (Intel Xeon), summing to 23 s.", "Our DFT code, r²SCAN relaxation (10 atoms, 4×4×4 k-mesh, 5 steps): 14 s on 4 vCPUs (Intel Xeon Platinum 8259CL).", "Our DFT code, r²SCAN single point with band energies, 2 runs (10 atoms, 4×4×4 k-mesh): 8 s (bands at 33 k-points) and 10 s (bands at 17 k-points) on 4 vCPUs (Intel Xeon).", "Our DFT code, r²SCAN+SOC single point with band energies (10 atoms, 3×3×3 k-mesh, bands at 9 k-points): 19 s on 4 vCPUs (Intel Xeon).", "Our DFT code, r²SCAN+SOC single point with band energies (10 atoms, 3×3×3 k-mesh, with a search for the band edges over many further k-points): 5 s on 16 vCPUs (AMD EPYC).", "Together these used 6.3 vCPU-minutes."]}}